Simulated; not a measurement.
{"series": "Responses to fields and strains: HfO2 with 2n Al on cation sites, n Si on cation sites and n anion vacancies, in a cell of 32 formula units, stress-free", "what_changes": "the number n", "about": "These values are gathered from the members' own records, and the series may have further members that aren't given here. A pair of members is compared in the methods that have both. The methods disagree on it if two put it in opposite orders, each by more than any stated margin, and it's otherwise too close to tell if one is within that margin. Signs are counted likewise. A percentage is null where the mean size is within the margin. Agreement between methods doesn't show that they're right.", "quantities": [{"quantity": "the polar phase's mean static permittivity", "methods_and_checks": ["DFT, for one domain at 0 K, from structures that the learned potential PET-MAD proposed. Each functional has its own relaxations. Against measurements, the static permittivity of stress-free cells in r²SCAN+rVV10 had errors of −31 to +145% (8 values) in HfO2 and its alloys and −11 to +27% (6 values) in ZrO2 and its alloys."], "members": [{"member": "n = 0 (Hf32O64)", "r²SCAN+rVV10": 20.9, "r²SCAN": 21.6, "PBEsol": 22.3, "LDA": 21.1, "HSE06": 20.8}, {"member": "n = 1 (Hf29Al2SiO63)", "note": "In HSE06 the polar cell lies 26% of the way from the pure phase to the tetragonal phase, so its piezoelectric constants can be far from an undistorted one's.", "r²SCAN+rVV10": 26.0, "r²SCAN": 26.4, "PBEsol": 27.2, "LDA": 26.1, "HSE06": 25.4}, {"member": "n = 2 (Hf26Al4Si2O62)", "note": "In HSE06 the polar cell lies 26% of the way from the pure phase to the monoclinic phase, so its piezoelectric constants can be far from an undistorted one's.", "r²SCAN+rVV10": 23.1, "r²SCAN": 23.7, "PBEsol": 24.1, "LDA": 24.4, "HSE06": 23.7}], "agreement": {"margin": 0.3, "all methods": {"on_each_member's_sign": {"agree": 3, "disagree": 0}, "on_each_pair's_order": {"agree": 3, "disagree": 0}}, "r²SCAN against r²SCAN+rVV10": {"on_each_member's_sign": {"agree": 3, "disagree": 0}, "on_each_pair's_order": {"agree": 3, "disagree": 0}, "mean_difference": 0.567, "mean_absolute_difference_as_percent_of_the_mean_size": 2.4, "mean_absolute_difference_in_changes_between_members_as_percent_of_their_mean_size": 5.9}, "PBEsol against r²SCAN+rVV10": {"on_each_member's_sign": {"agree": 3, "disagree": 0}, "on_each_pair's_order": {"agree": 3, "disagree": 0}, "mean_difference": 1.2, "mean_absolute_difference_as_percent_of_the_mean_size": 5.1, "mean_absolute_difference_in_changes_between_members_as_percent_of_their_mean_size": 7.8}, "LDA against r²SCAN+rVV10": {"on_each_member's_sign": {"agree": 3, "disagree": 0}, "on_each_pair's_order": {"agree": 3, "disagree": 0}, "mean_difference": 0.533, "mean_absolute_difference_as_percent_of_the_mean_size": 2.3, "mean_absolute_difference_in_changes_between_members_as_percent_of_their_mean_size": 23.5}, "HSE06 against r²SCAN+rVV10": {"on_each_member's_sign": {"agree": 3, "disagree": 0}, "on_each_pair's_order": {"agree": 3, "disagree": 0}, "mean_difference": -0.0333, "mean_absolute_difference_as_percent_of_the_mean_size": 1.9, "mean_absolute_difference_in_changes_between_members_as_percent_of_their_mean_size": 23.5}}}, {"quantity": "the polar phase's e33, in C/m²", "methods_and_checks": ["DFT, for one domain at 0 K, from structures that the learned potential PET-MAD proposed. Each functional has its own relaxations. Signs are for an axis along the polarisation, as counted from the fluorite structure. This quantity wasn't checked against measurements in HfO2 or ZrO2."], "members": [{"member": "n = 0 (Hf32O64)", "r²SCAN+rVV10": -1.4, "r²SCAN": -1.27, "PBEsol": -1.34, "LDA": -1.47, "HSE06": -1.3}, {"member": "n = 1 (Hf29Al2SiO63)", "note": "In HSE06 the polar cell lies 26% of the way from the pure phase to the tetragonal phase, so its piezoelectric constants can be far from an undistorted one's.", "r²SCAN+rVV10": -1.66, "r²SCAN": -1.62, "PBEsol": -1.43, "LDA": -1.36, "HSE06": -1.7}, {"member": "n = 2 (Hf26Al4Si2O62)", "note": "In HSE06 the polar cell lies 26% of the way from the pure phase to the monoclinic phase, so its piezoelectric constants can be far from an undistorted one's.", "r²SCAN": -1.53, "PBEsol": -1.48, "LDA": -1.71, "HSE06": -1.53}]}, {"quantity": "the polar phase's d33 with its plane clamped, in pm/V", "methods_and_checks": ["DFT, for one domain at 0 K, from structures that the learned potential PET-MAD proposed. Each functional has its own relaxations. Signs are for an axis along the polarisation, as counted from the fluorite structure. This quantity wasn't checked against measurements in HfO2 or ZrO2."], "members": [{"member": "n = 0 (Hf32O64)", "r²SCAN+rVV10": -3.42, "r²SCAN": -3.1, "PBEsol": -3.42, "LDA": -3.64, "HSE06": -3.11}, {"member": "n = 1 (Hf29Al2SiO63)", "note": "In HSE06 the polar cell lies 26% of the way from the pure phase to the tetragonal phase, so its piezoelectric constants can be far from an undistorted one's. The polar phase's softest strain has a modulus of 19 GPa in r²SCAN+rVV10, 17 GPa in r²SCAN, 21 GPa in PBEsol, 32 GPa in LDA and 14 GPa in HSE06, so the constants d that involve it are uncertain.", "r²SCAN+rVV10": -6.04, "r²SCAN": -4.6, "PBEsol": -4.54, "LDA": -3.93, "HSE06": -4.25}, {"member": "n = 2 (Hf26Al4Si2O62)", "note": "In HSE06 the polar cell lies 26% of the way from the pure phase to the monoclinic phase, so its piezoelectric constants can be far from an undistorted one's. The polar phase's softest strain has a modulus of 46 GPa in r²SCAN+rVV10, 39 GPa in r²SCAN, 45 GPa in PBEsol, 50 GPa in LDA and 28 GPa in HSE06, so the constants d that involve it are uncertain.", "r²SCAN": -4.7, "PBEsol": -4.55, "LDA": -5.04, "HSE06": -4.46}]}, {"quantity": "the tetragonal phase's mean static permittivity", "methods_and_checks": ["DFT, for one domain at 0 K, from structures that the learned potential PET-MAD proposed. Each functional has its own relaxations. Against measurements, the static permittivity of stress-free cells in r²SCAN+rVV10 had errors of −31 to +145% (8 values) in HfO2 and its alloys and −11 to +27% (6 values) in ZrO2 and its alloys."], "members": [{"member": "n = 0 (Hf32O64)", "r²SCAN+rVV10": 79.6, "r²SCAN": 122.1, "PBEsol": 85.4, "LDA": 56.2, "HSE06": 81.3}, {"member": "n = 1 (Hf29Al2SiO63)", "note": "In every method the tetragonal cell has distorted with the cell's own period, and only 35 to 39% of the Hf and Zr that could have eight bonds keep them. That can halve its permittivity.", "r²SCAN+rVV10": 28.5, "r²SCAN": 29.4, "PBEsol": 30.8, "LDA": 27.6, "HSE06": 28.8}, {"member": "n = 2 (Hf26Al4Si2O62)", "note": "In every method the tetragonal cell has distorted with the cell's own period, and only 36 to 67% of the Hf and Zr that could have eight bonds keep them. That can halve its permittivity.", "r²SCAN+rVV10": 25.4, "r²SCAN": 25.8, "PBEsol": 27.1, "LDA": 26.9, "HSE06": 24.8}], "agreement": {"margin": 0.6, "all methods": {"on_each_member's_sign": {"agree": 3, "disagree": 0}, "on_each_pair's_order": {"agree": 3, "disagree": 0}}, "r²SCAN against r²SCAN+rVV10": {"on_each_member's_sign": {"agree": 3, "disagree": 0}, "on_each_pair's_order": {"agree": 3, "disagree": 0}, "mean_difference": 14.6, "mean_absolute_difference_as_percent_of_the_mean_size": 32.8, "mean_absolute_difference_in_changes_between_members_as_percent_of_their_mean_size": 77.7}, "PBEsol against r²SCAN+rVV10": {"on_each_member's_sign": {"agree": 3, "disagree": 0}, "on_each_pair's_order": {"agree": 3, "disagree": 0}, "mean_difference": 3.27, "mean_absolute_difference_as_percent_of_the_mean_size": 7.3, "mean_absolute_difference_in_changes_between_members_as_percent_of_their_mean_size": 7.6}, "LDA against r²SCAN+rVV10": {"on_each_member's_sign": {"agree": 3, "disagree": 0}, "on_each_pair's_order": {"agree": 3, "disagree": 0}, "mean_difference": -7.6, "mean_absolute_difference_as_percent_of_the_mean_size": 19.3, "mean_absolute_difference_in_changes_between_members_as_percent_of_their_mean_size": 45.9}, "HSE06 against r²SCAN+rVV10": {"on_each_member's_sign": {"agree": 3, "disagree": 0}, "on_each_pair's_order": {"agree": 3, "disagree": 0}, "mean_difference": 0.467, "mean_absolute_difference_as_percent_of_the_mean_size": 1.9, "mean_absolute_difference_in_changes_between_members_as_percent_of_their_mean_size": 4.2}}}, {"quantity": "the monoclinic phase's mean static permittivity", "methods_and_checks": ["DFT, for one domain at 0 K, from structures that the learned potential PET-MAD proposed. Each functional has its own relaxations. Against measurements, the static permittivity of stress-free cells in r²SCAN+rVV10 had errors of −31 to +145% (8 values) in HfO2 and its alloys and −11 to +27% (6 values) in ZrO2 and its alloys."], "members": [{"member": "n = 0 (Hf32O64)", "r²SCAN+rVV10": 17.3, "r²SCAN": 17.6, "PBEsol": 18.2, "LDA": 17.5, "HSE06": 17.0}, {"member": "n = 1 (Hf29Al2SiO63)", "r²SCAN+rVV10": 16.9, "r²SCAN": 17.2, "PBEsol": 18.8, "LDA": 17.0, "HSE06": 16.7}, {"member": "n = 2 (Hf26Al4Si2O62)", "r²SCAN+rVV10": 16.8, "r²SCAN": 17.0, "PBEsol": 18.1, "LDA": 17.7, "HSE06": 16.5}], "agreement": {"margin": 0.2, "all methods": {"on_each_member's_sign": {"agree": 3, "disagree": 0}, "on_each_pair's_order": {"agree": 0, "disagree": 2, "too_close_to_tell": 1}}, "r²SCAN against r²SCAN+rVV10": {"on_each_member's_sign": {"agree": 3, "disagree": 0}, "on_each_pair's_order": {"agree": 2, "disagree": 0, "too_close_to_tell": 1}, "mean_difference": 0.267, "mean_absolute_difference_as_percent_of_the_mean_size": 1.6, "mean_absolute_difference_in_changes_between_members_as_percent_of_their_mean_size": 20.0}, "PBEsol against r²SCAN+rVV10": {"on_each_member's_sign": {"agree": 3, "disagree": 0}, "on_each_pair's_order": {"agree": 0, "disagree": 1, "too_close_to_tell": 2}, "mean_difference": 1.37, "mean_absolute_difference_as_percent_of_the_mean_size": 8.0, "mean_absolute_difference_in_changes_between_members_as_percent_of_their_mean_size": 200.0}, "LDA against r²SCAN+rVV10": {"on_each_member's_sign": {"agree": 3, "disagree": 0}, "on_each_pair's_order": {"agree": 1, "disagree": 0, "too_close_to_tell": 2}, "mean_difference": 0.4, "mean_absolute_difference_as_percent_of_the_mean_size": 2.4, "mean_absolute_difference_in_changes_between_members_as_percent_of_their_mean_size": 160.0}, "HSE06 against r²SCAN+rVV10": {"on_each_member's_sign": {"agree": 3, "disagree": 0}, "on_each_pair's_order": {"agree": 2, "disagree": 0, "too_close_to_tell": 1}, "mean_difference": -0.267, "mean_absolute_difference_as_percent_of_the_mean_size": 1.6, "mean_absolute_difference_in_changes_between_members_as_percent_of_their_mean_size": 20.0}}}]}